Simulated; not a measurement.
{"material": "amorphous C₆₆Si₃₄ at 2.555 g/cm³", "family": "covalent amorphous films", "design": {"base": "C", "second": "Si", "second_percent": 34, "third": null, "third_percent": 0, "fourth": null, "fourth_percent": 0, "packing": 93}, "nominal_atomic_percent": {"C": 66.0, "Si": 34.0}, "method": "Learned potentials (NEPs) cooled 6 melts of about 100 atoms (starting temperature 3900 to 4200 K) at 8.5 to 35 K/ps, at the design's density. Of several coolings of each, the amorphous one of lowest energy was annealed by the learned potential PET-MAD. The amorphous ones were 3 from NEP89. r²SCAN+rVV10 then relaxed each glass's atoms at 0 K. Springs hindered gas molecules from forming while it was hot, and where there is Si they also hinder any O from bonding to C or H. The density is an input. So fast a quench leaves far more dangling bonds than a real film has, and the composition may really crystallise or unmix. VASP then calculated the cells in r²SCAN+rVV10 at one k-point, without spin. A cell counts as relaxed if no force is over 0.15 eV/Å. A learned potential proposes how the ions follow a strain or a field, and directions in which it slides are pinned. That can leave one cell's modulus a fifth too high. The moduli are Voigt's averages, an upper bound. Neighbours are counted within 0.4 Å of the sum of their covalent radii but not across four-membered rings, and their means are over the atoms other than hydrogen. The mean bond length averages each kind of bond's median, and leaves out bonds to hydrogen. The formation energy is from the elements' crystals and molecules, whose runs had their own cutoff and k-meshes, with no correction. The electrons' responses are plain r²SCAN's. The spectrum is of independent electrons on a finer mesh, with the empty bands raised by HSE06's shift. The index is at 633 nm, from ε∞ in a finite field, with that spectrum's dispersion. A defect's absorption can pull a cell's index below √ε∞.", "check_against_measurements": {"summary": "Against measurements on deposited films, at their measured densities, this method's mean error, and its root-mean-square error in a change, were: Young's modulus 15% high and 31% (9 cases, and 4 with no value); index 31% high and 76% (10 cases, and 7 with no value); dielectric constant κ 4% low and 23% (13 cases, and 1 with no value). Over amorphous materials of all sorts, they were 1% high and 2% for 50 bond lengths, and 1% high and 13% for 53 coordination numbers. The index did no better than predicting no change. No formation energy or thermal conductivity was compared.", "properties": {"Young's modulus": {"bar": "missed, with an error in a change of 31%, against a bar of 22% and 143% for predicting no change", "least_change_taken_as_resolved": "37%"}, "dielectric constant κ": {"bar": "missed, with an error in a change of 23%, against a bar of 15% and 40% for predicting no change", "least_change_taken_as_resolved": "27%"}, "mean bond length": {"bar": "missed, with an error in a change of 2.7% among films, against a bar of 2% and 22% for predicting no change", "least_change_taken_as_resolved": "4%"}, "mean coordination number": {"bar": "missed, with an error in a change of 13% (15% among films), against a bar of 10% and 69% for predicting no change", "least_change_taken_as_resolved": "17%"}}, "failed": {"refractive index": "an error in a change of 76%, against a bar of 3.5% and 18% for predicting no change"}}, "density_g_per_cm3": {"mean": 2.555, "standard_error": 0.0, "cells": 3}, "youngs_modulus_gpa": {"mean": 229.008, "standard_error": 2.621, "cells": 3}, "mean_coordination": {"mean": 3.567, "standard_error": 0.013, "cells": 3}, "mean_bond_length_angstrom": {"mean": 1.794, "standard_error": 0.005, "cells": 3}, "formation_energy_ev_per_atom": {"mean": 0.46, "standard_error": 0.031, "cells": 3}, "pressure_gpa": {"mean": -3.067, "standard_error": 0.934, "cells": 3}, "reuss_lower_bound_on_youngs_modulus_gpa": 211.041, "neighbours": {"C": {"C": {"number": 1.949, "median_distance_angstrom": 1.443}, "Si": {"number": 1.444, "median_distance_angstrom": 1.915}}, "Si": {"C": {"number": 2.804, "median_distance_angstrom": 1.915}, "Si": {"number": 1.098, "median_distance_angstrom": 2.388}}}, "notes_on_the_results": {"remarks": ["3 of the 6 melts ended with crystallites or stacked layers, and are left out.", "Cell 1 gave no response to a field. Its gap in r²SCAN is under 0.25 eV, which is too narrow for a finite field.", "Cell 3 gave no response to a field. Its ε∞ was very uneven or far too large, as a level in the gap can make it, and is left out.", "HSE06's highest filled and lowest empty levels at Γ, which may be a defect's, lie 0.48, 0.64 eV apart in the cells. It puts the six levels on each side of the gap 0.43 eV further apart, on average, than r²SCAN does."]}, "run_times": ["melt and quenches on learned NEPs in LAMMPS, and an anneal on PET-MAD-S 1.6, 6 runs (100 atoms): 4,202 to 4,921 s each on 4 vCPUs (AMD EPYC).", "r²SCAN+rVV10 relaxation in VASP, 3 runs (100 atoms): 402 to 658 s each on 16 vCPUs (AMD EPYC).", "r²SCAN response to a field in VASP, with no result: 75 s on 16 vCPUs (AMD EPYC).", "r²SCAN+rVV10 elastic constants in VASP, 3 runs (100 atoms): 1,054 to 1,380 s each on 16 vCPUs (AMD EPYC).", "HSE06 levels in VASP, 2 runs (100 atoms): 70 to 158 s each on 16 vCPUs (AMD EPYC).", "r²SCAN optical spectrum in VASP, 2 runs (100 atoms): 528 to 594 s each on 16 vCPUs (AMD EPYC).", "r²SCAN response to a field in VASP (100 atoms): 1,100 s on 16 vCPUs (Intel Xeon).", "r²SCAN+rVV10 force constants in VASP (100 atoms): 430 s on 16 vCPUs (AMD EPYC)."]}